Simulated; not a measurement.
{"formula": "Ca2CrN3", "space_group": "C2/c", "property": "refractive index and optical absorption", "method": {"name": "r²SCAN by independent particles, moved to HSE06's gap, without excitons, local fields, phonons or spin–orbit coupling", "program": "dft", "known_error": "Our tests don't cover a spectrum that fails its checks."}, "notes": ["HSE06 can open a false gap in a magnetic chalcogenide, pnictide or intermetallic compound of V, Cr, Fe, Co or Ni that is really a metal, or make a real gap far too wide: in one of our tests three times the measured one.", "The remaining notes are on the crystal's structure and ground state.", "r²SCAN can choose the wrong magnetic order, or give one to a crystal that really has none."], "caution": "Some of these results are doubtful; see the notes after them.", "values": {"refractive_index_at_589_nm": null, "onset_of_direct_absorption_at_1_per_μm_eV": null}, "structure": {"cell": {"a": 5.461, "b": 10.364, "c": 11.531, "beta": 91.29}, "sites": [["Ca", "8f", 0.2321, 0.1106, 0.4217], ["Ca", "8f", 0.2383, 0.2007, 0.854], ["Cr", "8f", 0.2388, 0.4988, 0.3383], ["N", "4e", 0, 0.0122, 0.25], ["N", "4e", 0, 0.5735, 0.25], ["N", "8f", 0.1995, 0.3355, 0.3679], ["N", "8f", 0.2226, 0.0936, 0.0389]], "relaxed_in": "r²SCAN", "starting_structure": "a guess, made by putting other elements into another crystal's structure, and relaxing or resizing it with learned potentials"}, "ground_state": {"method": "r²SCAN", "program": "dft", "energy_above_hull_meV_per_atom": 39, "magnetic_order": "antiferromagnetic"}, "notes_on_the_results": {"notes": ["The unshifted direct gap is under 0.15 eV. The dipoles grow as one over that gap, and a shift doesn't shrink them, so the absorption near the edge can be far too high. So none of the figures in these notes is given as a value.", "Optical spectrum by independent particles, in the DFT code with r²SCAN, without excitons, local fields, phonons or spin–orbit coupling. Every transition is moved up by 1.32 eV, which makes the least direct gap 1.47 eV, as in HSE06. The band gap in HSE06 is 1.37 eV, and without phonons nothing is absorbed between the two.", "The transition across r²SCAN's least direct gap is weak: its Kane energy 2|p|²/m is 0.06 eV, as a mean over polarisations. No transition at that point up to 3.0 eV higher has a mean Kane energy of 1 eV. But absorption is strong just above that gap, from transitions at other k-points, so this one doesn't describe the edge, which is given no Kane energy.", "Averaged over polarisations, absorption reaches 1 per μm (10⁴ cm⁻¹) at 1.47 eV, which is 0.09 eV above the band gap of 1.37 eV, and 10 per μm at 1.49 eV. At 589 nm (2.10 eV) it is 36 per μm.", "The polarisations' onsets lie close together: their spread, from where one reaches 1 per μm to where all do, is 0.04 eV.", "Up to 8 eV, the mean ε₂, smoothed by 0.1 eV, has peaks of 20 at 1.7 eV and 7.0 at 4.8 eV.", "With the ions held, the mean permittivity is 10.62 in the static limit, for a long-wave index of 3.26 and a birefringence of 1.228. At 589 nm the mean refractive index is 2.79 (2.46 at 44° from c, 2.82 nearly perpendicular to the ac plane and 3.53 at 46° from c), with a birefringence of 1.073. That photon's energy lies above the direct gap, so the index there is the real part of a complex one, and can change fast with the wavelength. The mean index doesn't rise from 656 nm to 486, where it is 2.35 and 2.14, so it has no Abbe number.", "Sunlight (AM1.5G) offers 33.9 mA/cm² above the band gap of 1.37 eV, of which a film 500 nm thick on a mirror, with no reflection at its front, absorbs 30.2 by direct transitions. With only the radiative loss of a perfect absorber with that gap, the film's efficiency would be 29.9%.", "The shift exceeds the gap that it corrects, so the strength of the absorption near the edge is uncertain. In a magnet one shift for all transitions is crude, and those within an ion's own shell, which colour many such crystals, are missing. Its magnetic order, with its orbitals, has less symmetry than the given structure, and so adds to any difference between polarisations. Domains, or warmth, would average that part out.", "The remaining notes are on the crystal's structure and ground state.", "The crystal lies 39 meV per atom above another structure of this formula, a measured one (COD 7012864) in space group P-1.", "Calculated moments can open a gap as narrow as this crystal's in one that is really a metal, as r²SCAN's do in TaSe₂, though a real gap may also be wider."]}, "run_times": {"this_property": ["HSE06 single point with band energies (48 atoms, 12 k-points, bands at 7 k-points, spin-polarised): 2.0 min on 32 vCPUs (AMD EPYC).", "r²SCAN single point with independent-particle optics (48 atoms, 160 k-points, 80-point k-mesh for the optics, 457 bands, k·p interpolation between the k-points, spin-polarised): 7.7 min on 16 vCPUs (AMD EPYC).", "r²SCAN single point with independent-particle optics (48 atoms, 160 k-points, 1 k-point for the optics, 175 empty bands, spin-polarised): 34 min on 16 vCPUs (AMD EPYC).", "Together these used 12 vCPU-hours."]}}